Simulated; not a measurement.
{"material": "HfO2 with Ce on 12.5% of the cation sites, as a (001) film at -2% biaxial strain", "series": ["HfO2 with n Ce on cation sites, in a cell of 32 formula units, as a (001) film at -2% strain: the number n changes", "Fluorite oxides with 4 Ce on cation sites, in a cell of 32 formula units, as a (001) film at -2% strain: the host changes", "HfO2 with 4 X on cation sites, in a cell of 32 formula units, as a (001) film at -2% strain: the element X changes", "HfO2 with 4 Ce on cation sites, in a cell of 32 formula units, as a (001) film: the strain changes"], "method": "Plane-wave PAW DFT in our DFT code, with static nuclei, in a neutral periodic cell of 32 formula units, Hf28Ce4O64. Structures were searched with the learned potential PET-MAD, which also proposed the steps, and relaxed on r²SCAN+rVV10's forces at the k-point (¼, ¼, ¼). Values in r²SCAN, PBEsol and LDA are each relaxed again in that functional, on its own lattice, and HSE06's are single points on the r²SCAN+rVV10 structures. Energies, gaps and charges are taken on four k-points that include Γ, after a search for lower electronic states, which also tries spin in the main method, and in the others if the gap is narrow. A gap is between the last filled and the first empty level there, a defect's included. The smooth cutoff is centred at 570 eV, or 510 eV in HSE06. The film is a bulk cell with no surfaces, whose plane is held at this strain from the same composition's stress-free polar phase (positive is tensile). It can stretch and shear out of that plane. The polar phase's long axis is a, its polar and spacer layers alternate along b, and its polar axis is c. Space groups are those of the pure oxides. Each phase was tested for a plateau by relaxing its atoms further, towards 0.001 eV/Å, and then its cell if they moved, and any fall of over 0.5 meV per formula unit was kept. The cations are in one fixed quasi-random arrangement. Coordinations are Hoppe's effective ones, with their weighted bond lengths. The search for the tetragonal phase leans against forms in which Hf and Zr lose their eighth bond, and of two searches for a sevenfold phase, one that keeps it whole is preferred to one that half collapses. Each rival phase is clamped to the same plane, in the lowest of the orientations that fit it best. The polar phase has the film's named orientation, and is listed again in its own lowest one, which is the fair match for its rivals. Lattices are in the first one's axes. The orientations that are tried follow the pure phase's shape and symmetry, so with dopants or vacancies an untried one can lie lower. The other methods keep the main one's orientations, which needn't be their lowest, as the functionals differ in how far they favour a denser one. A phase that wasn't found may last in an orientation that fits less well. Two cells' levels are lined up by the mean electrostatic potential at their O atoms. There is no vibrational, surface or interface energy.", "known_errors": ["The checks against measurements give mean differences, for r²SCAN+rVV10 unless another method is named. Our marks were set beforehand. A value's is in brackets, and changes between compositions or stresses have to be within 50% of their size, with 80% going the right way.", "The polar phase's lattice constants, against measured ones of HfO2 with Ce, Y or Zr and of ZrO2: 0.6% off on 16 values (mark 1%). This met our marks.", "The HSE06 gap, against a film of Hf0.5Zr0.5O2: 6% too high on 1 value (mark 10%). This met our marks.", "The tetragonal phase's energy over the monoclinic's at 0 K, against the heats of that change in hot HfO2 and ZrO2: 28% too high on 2 values (mark 30%); the change is 98% off. This missed our marks.", "Whether the dopants with which one lab found a high remanent polarisation (Y, La, Sr, Ba, Nd, Sm and Er) favour polar over monoclinic HfO2, at 6.25%, more than those with a low one (Al, Ga, In, Mg, Co and Ni): 42 of 42 pairs go the right way. This met our marks. The order within either group wasn't tested.", "Which way HfO2's phases move with more Y, Sr, Ba, Mg or Ce, against experiment: 5 of 6 go the right way. This met our marks. The wrong one is Mg's.", "Other dopants weren't checked, nor the effects of vacancies or strain.", "VASP's r²SCAN+rVV10 differs by 6% on 23 energies (of 36 meV per formula unit on average).", "In undoped crystals, on 33 energies (of 47 meV per formula unit on average), the differences from the RPA are 6% for r²SCAN+rVV10, 33% for r²SCAN, 13% for PBEsol, 35% for LDA and 50% for HSE06.", "A doped cell's stress-free phases are searched twice, the second time harder. So a lower form may remain.", "Another quasi-random arrangement of the dopants changed 84 energies between phases by 24% on average, and 28 meV per formula unit at most."], "doubts": ["Some of these results are doubtful; see the notes after them."], "energy_over_the_polar_phase_meV_per_formula_unit": {"monoclinic (P2₁/c)": {"r²SCAN+rVV10": -3.2, "r²SCAN": -19.8, "PBEsol": -16.1, "LDA": -3.2, "HSE06": -34.0, "methods_agree_on_the_sign": "yes"}, "antipolar orthorhombic (Pbca)": {"r²SCAN+rVV10": -38.4, "r²SCAN": -33.3, "PBEsol": -34.5, "LDA": -37.4, "HSE06": -40.4, "methods_agree_on_the_sign": "yes"}, "tetragonal (P4₂/nmc)": {"r²SCAN+rVV10": 40.0, "r²SCAN": 37.1, "PBEsol": 32.4, "LDA": 26.7, "HSE06": 30.4, "methods_agree_on_the_sign": "yes"}, "non-polar orthorhombic (Pbcn)": {"r²SCAN+rVV10": 28.5, "r²SCAN": -9.0, "HSE06": -27.9, "methods_agree_on_the_sign": "no among these, but there is no value in PBEsol and LDA"}, "best-oriented polar": {"r²SCAN+rVV10": -24.6, "r²SCAN": -23.6, "PBEsol": -23.7, "LDA": -24.9, "HSE06": -31.6, "methods_agree_on_the_sign": "yes"}}, "lowest_of_these": {"r²SCAN+rVV10": "antipolar", "r²SCAN": "antipolar", "PBEsol": "antipolar", "LDA": "antipolar", "HSE06": "antipolar"}, "changes": {"from": "HfO2 with Ce on 12.5% of the cation sites, as a (001) film at 0% biaxial strain", "the monoclinic (P2₁/c) phase's energy over that of the polar phase in the film's named orientation, in meV per formula unit": {"r²SCAN+rVV10": 3.6, "r²SCAN": 1.9, "PBEsol": 8.0, "LDA": 8.2, "HSE06": -3.6, "methods_agree_on_the_sign": "no"}, "the antipolar orthorhombic (Pbca) phase's energy over that of the polar phase in the film's named orientation, in meV per formula unit": {"r²SCAN+rVV10": -30.5, "r²SCAN": -29.4, "PBEsol": -29.2, "LDA": -30.5, "HSE06": -37.0, "methods_agree_on_the_sign": "yes"}, "the tetragonal (P4₂/nmc) phase's energy over that of the polar phase in the film's named orientation, in meV per formula unit": {"r²SCAN+rVV10": -13.5, "r²SCAN": -15.8, "PBEsol": -14.6, "LDA": -16.7, "HSE06": -21.7, "methods_agree_on_the_sign": "yes", "note": "In the other case the tetragonal cell has lost many of its eighth bonds."}, "the best-oriented polar phase's energy over that of the polar phase in the film's named orientation, in meV per formula unit": {"r²SCAN+rVV10": -24.6, "r²SCAN": -23.6, "PBEsol": -23.7, "LDA": -24.9, "HSE06": -31.6, "methods_agree_on_the_sign": "yes"}, "the polar phase's gap, in eV": {"r²SCAN+rVV10": 0.1, "r²SCAN": 0.1, "PBEsol": 0.09, "LDA": 0.08, "HSE06": 0.13, "methods_agree_on_the_sign": "yes"}, "the polar phase's last filled and first empty levels, in eV": {"HSE06": [0.04, 0.17]}}, "phases": {"polar orthorhombic (Pca2₁)": {"search": "PET-MAD relaxed 17 starts, of which 17 kept this phase, and r²SCAN+rVV10 refined 1.", "r²SCAN+rVV10": {"a_b_c_A": [5.167, 4.971, 5.179], "angles_deg": [89.5, 90.0, 90.0], "volume_per_cation_site_A3": 33.25, "by_element": {"Ce": {"coordination": 6.8, "bond_A": 2.252, "bader_charge_e": 2.41}, "Hf": {"coordination": 6.8, "bond_A": 2.12, "bader_charge_e": 2.72}, "O": {"coordination": 3.4, "bond_A": 2.13, "bader_charge_e": -1.34}}, "mean_anion_shifts_from_fluorite_A": {"tetragonal_along_a": 0.327, "polar_along_c": 0.277, "antipolar_along_c": 0.283}, "mean_stress_in_the_plane_GPa": -9.6, "rms_shift_from_the_pure_phase_A": 0.11}, "r²SCAN": {"a_b_c_A": [5.183, 4.983, 5.191], "angles_deg": [89.6, 90.0, 90.0]}, "PBEsol": {"a_b_c_A": [5.16, 4.97, 5.177], "angles_deg": [89.5, 90.0, 90.0]}, "LDA": {"a_b_c_A": [5.114, 4.932, 5.138], "angles_deg": [89.5, 90.0, 90.0]}, "gap_eV": {"r²SCAN+rVV10": 2.4, "r²SCAN": 2.36, "PBEsol": 2.11, "LDA": 2.16, "HSE06": 4.02}}, "monoclinic (P2₁/c)": {"search": "PET-MAD relaxed 20 starts, of which 20 kept this phase, and r²SCAN+rVV10 refined 4.", "r²SCAN+rVV10": {"a_b_c_A": [5.167, 4.971, 5.441], "angles_deg": [90.0, 98.6, 90.0], "volume_per_cation_site_A3": 34.54, "by_element": {"Ce": {"coordination": 6.5, "bond_A": 2.24, "bader_charge_e": 2.41}, "Hf": {"coordination": 6.6, "bond_A": 2.114, "bader_charge_e": 2.72}, "O": {"coordination": 3.3, "bond_A": 2.127, "bader_charge_e": -1.34}}, "mean_stress_in_the_plane_GPa": -7.5}, "r²SCAN": {"a_b_c_A": [5.183, 4.983, 5.461], "angles_deg": [90.0, 98.7, 90.0]}, "PBEsol": {"a_b_c_A": [5.16, 4.97, 5.441], "angles_deg": [90.0, 99.0, 90.0]}, "LDA": {"a_b_c_A": [5.114, 4.932, 5.388], "angles_deg": [90.0, 99.0, 90.0]}, "gap_eV": {"r²SCAN+rVV10": 2.56, "r²SCAN": 2.54, "PBEsol": 2.27, "LDA": 2.3, "HSE06": 4.18}, "last_filled_and_first_empty_levels'_shifts_from_the_polar_phase_eV": {"HSE06": [-0.18, -0.02]}}, "antipolar orthorhombic (Pbca)": {"search": "PET-MAD relaxed 19 starts, of which 19 kept this phase, and r²SCAN+rVV10 refined 1.", "r²SCAN+rVV10": {"a_b_c_A": [5.167, 4.971, 5.273], "volume_per_cation_site_A3": 33.86, "by_element": {"Ce": {"coordination": 6.8, "bond_A": 2.264, "bader_charge_e": 2.41}, "Hf": {"coordination": 6.8, "bond_A": 2.138, "bader_charge_e": 2.73}, "O": {"coordination": 3.4, "bond_A": 2.147, "bader_charge_e": -1.34}}, "mean_stress_in_the_plane_GPa": -0.4}, "r²SCAN": {"a_b_c_A": [5.183, 4.983, 5.283]}, "PBEsol": {"a_b_c_A": [5.16, 4.97, 5.269]}, "LDA": {"a_b_c_A": [5.114, 4.932, 5.227]}, "gap_eV": {"r²SCAN+rVV10": 2.42, "r²SCAN": 2.38, "PBEsol": 2.14, "LDA": 2.19, "HSE06": 4.01}, "last_filled_and_first_empty_levels'_shifts_from_the_polar_phase_eV": {"HSE06": [-0.16, -0.17]}}, "tetragonal (P4₂/nmc)": {"search": "PET-MAD relaxed 27 starts, of which 27 kept this phase, and r²SCAN+rVV10 refined 3.", "r²SCAN+rVV10": {"a_b_c_A": [5.167, 4.971, 5.268], "angles_deg": [92.3, 89.2, 90.0], "volume_per_cation_site_A3": 33.8, "by_element": {"Ce": {"coordination": 7.4, "bond_A": 2.291, "bader_charge_e": 2.41}, "Hf": {"coordination": 6.4, "bond_A": 2.116, "bader_charge_e": 2.73}, "O": {"coordination": 3.3, "bond_A": 2.136, "bader_charge_e": -1.34}}, "mean_stress_in_the_plane_GPa": -5.3, "rms_shift_from_the_pure_phase_A": 0.24, "share_of_Hf_and_Zr_with_eight_bonds_of_those_that_vacancies_allow": 0.36}, "r²SCAN": {"a_b_c_A": [5.183, 4.983, 5.305], "angles_deg": [92.8, 88.9, 90.0]}, "PBEsol": {"a_b_c_A": [5.16, 4.97, 5.267], "angles_deg": [92.7, 89.0, 90.0]}, "LDA": {"a_b_c_A": [5.114, 4.932, 5.18], "angles_deg": [91.4, 89.5, 90.0]}, "gap_eV": {"r²SCAN+rVV10": 2.39, "r²SCAN": 2.33, "PBEsol": 2.1, "LDA": 2.16, "HSE06": 3.92}, "last_filled_and_first_empty_levels'_shifts_from_the_polar_phase_eV": {"HSE06": [-0.07, -0.18]}}, "non-polar orthorhombic (Pbcn)": {"search": "PET-MAD relaxed 17 starts, of which 17 kept this phase, and r²SCAN+rVV10 refined 1.", "r²SCAN+rVV10": {"a_b_c_A": [5.167, 4.971, 5.647], "angles_deg": [90.1, 88.8, 90.0], "volume_per_cation_site_A3": 36.25, "by_element": {"Ce": {"coordination": 6.1, "bond_A": 2.255, "bader_charge_e": 2.43}, "Hf": {"coordination": 5.8, "bond_A": 2.08, "bader_charge_e": 2.73}, "O": {"coordination": 2.9, "bond_A": 2.094, "bader_charge_e": -1.35}}, "mean_stress_in_the_plane_GPa": -3.0}, "r²SCAN": {"a_b_c_A": [5.183, 4.983, 5.743]}, "gap_eV": {"r²SCAN+rVV10": 2.36, "r²SCAN": 2.39, "HSE06": 3.96}, "last_filled_and_first_empty_levels'_shifts_from_the_polar_phase_eV": {"HSE06": [-0.3, -0.36]}}, "best-oriented polar": {"search": "PET-MAD relaxed 18 starts, of which 18 kept this phase, and r²SCAN+rVV10 refined 1.", "r²SCAN+rVV10": {"a_b_c_A": [5.167, 4.971, 5.296], "volume_per_cation_site_A3": 34.01, "by_element": {"Ce": {"coordination": 6.7, "bond_A": 2.264, "bader_charge_e": 2.41}, "Hf": {"coordination": 6.7, "bond_A": 2.132, "bader_charge_e": 2.73}, "O": {"coordination": 3.4, "bond_A": 2.143, "bader_charge_e": -1.34}}, "mean_stress_in_the_plane_GPa": -1.5}, "r²SCAN": {"a_b_c_A": [5.183, 4.983, 5.313]}, "PBEsol": {"a_b_c_A": [5.16, 4.97, 5.29]}, "LDA": {"a_b_c_A": [5.114, 4.932, 5.244]}, "gap_eV": {"r²SCAN+rVV10": 2.33, "r²SCAN": 2.28, "PBEsol": 2.04, "LDA": 2.1, "HSE06": 3.92}, "last_filled_and_first_empty_levels'_shifts_from_the_polar_phase_eV": {"HSE06": [-0.05, -0.15]}}}, "r²SCAN+rVV10_structure_of_the_polar_phase": {"cell_A": [[10.334, 0.0, 0.0], [0.0, 9.943, 0.0], [0.004, 0.082, 10.357]], "fractional_positions": {"Ce": "0.0114 0.9996 0.0060; 0.2411 0.4995 0.2572; 0.5093 0.5010 0.5080; 0.4906 0.7540 0.7589", "Hf": "0.0152 0.0102 0.4980; 0.9818 0.2431 0.2504; 0.9827 0.2429 0.7497; 0.0170 0.5101 0.9977; 0.0136 0.5118 0.5047; 0.9820 0.7370 0.2521; 0.9828 0.7409 0.7457; 0.2357 0.0099 0.2526; 0.2292 0.0136 0.7464; 0.2663 0.2368 0.9925; 0.2648 0.2370 0.4991; 0.2324 0.5113 0.7503; 0.2656 0.7374 0.0045; 0.2648 0.7483 0.5022; 0.5197 0.0114 0.9995; 0.5179 0.0152 0.4936; 0.4834 0.2361 0.2401; 0.4836 0.2370 0.7502; 0.5148 0.5039 0.0013; 0.4854 0.7454 0.2502; 0.7347 0.0101 0.2497; 0.7358 0.0146 0.7447; 0.7672 0.2442 0.9999; 0.7703 0.2413 0.4962; 0.7320 0.5112 0.2488; 0.7384 0.5069 0.7530; 0.7649 0.7358 0.9986; 0.7657 0.7427 0.4982", "O": "0.1347 0.1484 0.1277; 0.1195 0.1518 0.3746; 0.1281 0.1506 0.6232; 0.1228 0.1515 0.8689; 0.0626 0.4086 0.1747; 0.1789 0.4127 0.4514; 0.0649 0.4152 0.6879; 0.1845 0.4112 0.9311; 0.1230 0.6541 0.1223; 0.1144 0.6509 0.3815; 0.1298 0.6502 0.6262; 0.1181 0.6461 0.8733; 0.0678 0.9125 0.2027; 0.1861 0.9206 0.4381; 0.0621 0.9147 0.6802; 0.1875 0.9052 0.9226; 0.3813 0.0977 0.1203; 0.3709 0.1052 0.3710; 0.3802 0.1082 0.6198; 0.3708 0.0986 0.8699; 0.3227 0.3323 0.1601; 0.4134 0.3445 0.3999; 0.3247 0.3466 0.6696; 0.4343 0.3348 0.9261; 0.3889 0.6103 0.1239; 0.3679 0.6217 0.3776; 0.3709 0.6111 0.6297; 0.3658 0.6004 0.8816; 0.3127 0.8380 0.1871; 0.4358 0.8458 0.4318; 0.3130 0.8498 0.6753; 0.4315 0.8398 0.9514; 0.6320 0.1456 0.1209; 0.6196 0.1505 0.3698; 0.6313 0.1578 0.6204; 0.6197 0.1459 0.8730; 0.5654 0.4108 0.1794; 0.6845 0.4070 0.4243; 0.5702 0.4111 0.7011; 0.6858 0.4107 0.9360; 0.6319 0.6479 0.1265; 0.6235 0.6542 0.3721; 0.6411 0.6428 0.6269; 0.6234 0.6371 0.8829; 0.5698 0.9139 0.1804; 0.6858 0.9153 0.4277; 0.5690 0.9283 0.6699; 0.6773 0.9027 0.9171; 0.8765 0.1124 0.1309; 0.8698 0.1043 0.3751; 0.8815 0.1059 0.6229; 0.8623 0.1110 0.8704; 0.8150 0.3423 0.1805; 0.9349 0.3422 0.4278; 0.8191 0.3427 0.6737; 0.9346 0.3393 0.9291; 0.8793 0.6037 0.1245; 0.8674 0.6044 0.3750; 0.8821 0.6068 0.6255; 0.8701 0.6002 0.8751; 0.8235 0.8478 0.1675; 0.9327 0.8402 0.4305; 0.8138 0.8419 0.6771; 0.9271 0.8306 0.9190"}}, "notes_on_the_results": {"doubts": ["The cell that is listed as the monoclinic phase is strongly distorted, and lies 38% of the way to the tetragonal phase.", "The cell that is listed as tetragonal is so only on average. It has distorted with the cell's own period, and only 36% of the Hf and Zr that could have eight bonds keep them. An undistorted tetragonal phase would lie higher.", "In PBEsol, the Pbcn phase relaxed to a structure nearer to the monoclinic phase. It ended 0.22 Å rms from the pure monoclinic phase, with 0 atoms over 0.7 Å from its sites, and 36% of the way to the tetragonal phase.", "In LDA, the Pbcn phase relaxed to a structure nearer to the monoclinic phase. It ended 0.23 Å rms from the pure monoclinic phase, with 0 atoms over 0.7 Å from its sites, and 38% of the way to the tetragonal phase."]}, "run_times": ["one phase's search with PET-MAD, and its r²SCAN+rVV10 relaxations in our DFT code, 5 runs (96 atoms): 233 to 681 s each on 4 vCPUs (AMD EPYC).", "one phase's search with PET-MAD, and its r²SCAN+rVV10 relaxations in our DFT code, 5 runs (96 atoms): 189 to 419 s each on 8 vCPUs (AMD EPYC).", "tighter r²SCAN+rVV10 relaxations of the phases in our DFT code, 7 runs (96 atoms): 79 to 124 s each on 8 vCPUs (AMD EPYC 9755, Intel Xeon).", "one phase's r²SCAN+rVV10 relaxations in our DFT code as a clamped film, with starts and steps from PET-MAD, 6 runs (96 atoms): 201 to 1,285 s each on 8 vCPUs (AMD EPYC, AMD EPYC 9755, Intel Xeon).", "r²SCAN+rVV10 single points in our DFT code, with a search for lower electronic states and Bader charges (96 atoms): 2,578 s on 8 vCPUs (AMD EPYC 9755).", "the phases, bands and saddle relaxed again in r²SCAN, in our DFT code, with steps from PET-MAD (96 atoms): 2,893 s on 8 vCPUs (AMD EPYC 9755).", "tighter r²SCAN relaxations of the phases in our DFT code (96 atoms): 440 s on 8 vCPUs (AMD EPYC 9755).", "r²SCAN single points in our DFT code, with a search for lower electronic states (96 atoms): 1,609 s on 8 vCPUs (AMD EPYC 9755).", "the phases, bands and saddle relaxed again in PBEsol, in our DFT code, with steps from PET-MAD (96 atoms): 2,303 s on 8 vCPUs (AMD EPYC 9755).", "tighter PBEsol relaxations of the phases in our DFT code (96 atoms): 416 s on 8 vCPUs (AMD EPYC 9755).", "PBEsol single points in our DFT code, with a search for lower electronic states (96 atoms): 839 s on 8 vCPUs (AMD EPYC 9755).", "the phases, bands and saddle relaxed again in LDA, in our DFT code, with steps from PET-MAD (96 atoms): 2,982 s on 8 vCPUs (AMD EPYC 9755).", "tighter LDA relaxations of the phases in our DFT code (96 atoms): 332 s on 8 vCPUs (AMD EPYC 9755).", "LDA single points in our DFT code, with a search for lower electronic states (96 atoms): 810 s on 8 vCPUs (AMD EPYC 9755).", "HSE06 single points in our DFT code, with a search for lower electronic states (96 atoms): 124 s on one H100."]}